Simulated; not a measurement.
{"formula": "K4Al3Si3O12", "space_group": "P-43n", "property": "magnetic moments under pressure", "method": {"name": "r²SCAN, from cells of slightly less and more volume with the shape and atoms relaxed, at 0 K", "program": "dft", "known_error": "In our tests of r²SCAN on three strongly magnetic metals, the net moment's fall with pressure was within 12% of the measured one in two of them, but three times too small in YFe₂, and in 29 crystals whose d ln m/d ln V was 1 or more, another meta-GGA found no magnetic order in half, and typically differed by a factor of two in the rest."}, "notes": ["The remaining notes are on the crystal's structure and ground state.", "Without a U, r²SCAN can turn an insulating oxide or halide with moments into a metal.", "r²SCAN can give a metal moments that are too large, or that the real one lacks, and can choose the wrong order."], "caution": "The crystal's structure or ground state is in some doubt; see the notes after the results.", "values": {"log_moment_slope_with_log_volume": null, "hydrostatic_bulk_modulus_GPa": 55.4}, "structure": {"cell": {"a": 9.272}, "sites": [["K", "8e", 0.1849, 0.1849, 0.1849], ["Al", "6c", 0.25, 0.5, 0], ["Si", "6d", 0.25, 0, 0.5], ["O", "24i", 0.0227, 0.3558, 0.6536]], "relaxed_in": "r²SCAN", "starting_structure": "a calculated one from the Materials Project"}, "ground_state": {"method": "r²SCAN", "program": "dft", "energy_above_hull_meV_per_atom": 16, "magnetic_order": "ferromagnetic", "kind_of_order_is_decided_in_this_method": false}, "notes_on_the_results": {"notes": ["With 2% less and more volume (steps of 0.02 in ln V), and the shape and atoms relaxed, in the same magnetic order, the pressure changes by +1.06 and −1.16 GPa, which is a bulk modulus of 55.4 GPa.", "The moments are too weak for a slope, at 0.046 μB per atom. From the squeezed cell to the stretched one, the integral of the spin density's size is 0.046, 0.046 and 0.045 μB per atom.", "The remaining notes are on the crystal's structure and ground state.", "The magnetic order is undecided, since a rougher run with opposed spins, which are slight within the atomic spheres, ended near or below parallel spins and wasn't followed up."]}, "run_times": {"this_property": ["r²SCAN relaxation in a fixed cell, 3 runs (44 atoms, 108 k-points, spin-polarised): from 76 s (2 steps) to 2.1 min (4 steps) on 16 vCPUs (AMD EPYC), summing to 5.3 min."]}}